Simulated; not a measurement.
{"formula": "Ni3OF5", "space_group": "Amm2", "property": "Bader charges", "method": {"name": "r²SCAN+U (U = 2.4 eV on Ni), with Bader's analysis of the density", "program": "our DFT code", "known_error": "In our tests on over 100 crystals, our DFT code's and VASP's mean charges of an element differed by 0.01 e in the median, and by about 0.3 e at most, in perchlorates, where our DFT code's match a calculation with all the electrons."}, "notes": ["A Bader charge is not an oxidation state: in a salt it's usually smaller, and in an alloy it also counts how the atoms share the space.", "Our own script averages the atoms' charges, and gives any maximum of the density on a bond between two like atoms of a non-metal or metalloid to those atoms.", "The remaining notes are on the crystal's structure and ground state.", "In our tests on five chlorides and bromides, the gap in r²SCAN with a U was up to 1.5 eV too narrow. We have tested no fluoride, whose gap may be several eV too narrow.", "r²SCAN+U can choose the wrong magnetic order, or give one to a crystal that really has none."], "structure": {"cell": {"a": 9.164, "b": 6.65, "c": 6.508}, "sites": [["Ni", "2a", 0, 0, 0], ["Ni", "2b", 0.5, 0, 0.4969], ["Ni", "4c", 0.1712, 0, 0.4986], ["Ni", "4c", 0.3332, 0, 0.0178], ["O", "4c", 0.3336, 0, 0.3112], ["F", "2a", 0, 0, 0.3046], ["F", "2a", 0, 0, 0.6944], ["F", "4c", 0.3348, 0, 0.7095], ["F", "4e", 0.5, 0.1978, 0.0085], ["F", "8f", 0.1664, 0.1976, 0.0039]], "relaxed_in": "r²SCAN+U (U = 2.4 eV on Ni)", "starting_structure": "a calculated one from the Alexandria database"}, "values": {"mean_charges_e": {"Ni": 1.52, "O": -0.78, "F": -0.75}, "mean_basin_volumes_Å3": {"Ni": 8.6, "O": 12.3, "F": 12.2}}, "ground_state": {"method": "r²SCAN+U", "program": "our DFT code", "energy_above_hull_meV_per_atom": 68, "magnetic_order": "antiferromagnetic"}, "run_times": {"this_property": ["Our DFT code, r²SCAN+U single point with Bader charges (36 atoms, 96 k-points, spin-polarised): 2.3 min on 16 vCPUs (Intel Xeon)."]}}